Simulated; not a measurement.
{"material": "amorphous Si₇₆Ga₂₄ oxide", "nominal_atomic_percent": {"Ga": 8.33, "O": 65.28, "Si": 26.39}, "how_its_cells_were_made": "The learned potential PET-MAD-S 1.6 cooled 6 melts of about 98 atoms (starting temperature 4100 to 4500 K) at 90 to 98 K/ps, with its pressure corrected to DFT's, to 45% of their starting temperature, and then to 300 K in a few ps. VASP, in r²SCAN+rVV10 without spin, then relaxed each glass's atoms and volume at 0 K. Springs kept the hot anions from pairing. So fast a quench leaves more disorder than a real glass has, and the composition may really crystallise or unmix.", "cell": "Number 1 of 6. One cell's values scatter about the glass's.", "atoms_in_the_cell": {"Ga": 8, "O": 64, "Si": 26}, "structure": {"method": "A learned potential's quench, last relaxed in r²SCAN+rVV10 by our DFT code.", "cubic_cell_side_angstrom": 11.283, "positions_angstrom": {"Ga": [[2.8, 7.3, 7.51], [11.15, 2.72, 5.12], [9.7, 8.96, 2.64], [8.76, 5.83, 9.1], [9.72, 9.28, 5.43], [11.15, 3.66, 7.66], [2.01, 5.33, 9.48], [5.56, 6.51, 8.59]], "O": [[4.45, 7.74, 7.88], [8.5, 0.34, 10.51], [8.08, 1.71, 5.66], [3.12, 5.4, 10.83], [0.35, 3.95, 2.54], [3.2, 8.04, 11.03], [10.47, 10.55, 2.75], [5.94, 0.83, 10.26], [1.09, 3.75, 6.2], [10.28, 2.29, 9.91], [5.31, 4.9, 7.82], [9.36, 4.11, 1.21], [2.48, 5.37, 7.68], [10.64, 8.25, 4.17], [11.24, 1.47, 1.6], [3.61, 3.16, 6.78], [1.32, 1.12, 9.89], [6.61, 8.27, 5.69], [8.02, 4.61, 10.2], [8.33, 9.2, 3.96], [7.4, 6.83, 8.08], [0.51, 8.31, 11.18], [1.13, 3.21, 0.23], [3.63, 0.39, 9.04], [3.72, 1.63, 0.13], [10.67, 6.05, 5.67], [0.32, 1.38, 4.08], [5.06, 2.87, 2.08], [6.82, 11.27, 1.32], [6.04, 2.39, 7.18], [8.03, 4.07, 6.82], [4.49, 6.62, 1.49], [7.23, 3.34, 3.62], [3.01, 5.23, 5.15], [2.47, 2.3, 2.32], [9.5, 8.05, 1.15], [6.59, 0.88, 3.77], [5.28, 5.08, 3.44], [11.13, 5.94, 0.7], [8.97, 8.49, 6.84], [6.82, 4.67, 1.35], [1.36, 0.07, 7.52], [10.07, 5.94, 3.08], [10.84, 1.94, 6.92], [5.81, 9.78, 3.44], [4.38, 0.4, 2.36], [0.95, 3.76, 9.15], [9.11, 1.51, 3.24], [4.48, 2.85, 9.25], [2.13, 7.67, 5.9], [10.55, 10.78, 5.92], [9.79, 7.01, 9.97], [8.3, 1.84, 8.3], [8.21, 6.22, 5.66], [9.97, 5.05, 7.76], [7.53, 2.42, 0.38], [6.45, 7.37, 3.19], [1.88, 9.8, 9.55], [3.88, 7.3, 3.89], [10.2, 0.01, 8.55], [5.46, 6.64, 10.37], [1.65, 7.21, 9.08], [1.26, 6.55, 3.73], [9.78, 3.82, 5.09]], "Si": [[11.0, 6.64, 4.23], [1.01, 2.68, 1.76], [10.49, 7.34, 0.09], [10.56, 0.83, 2.95], [7.95, 4.0, 0.39], [5.03, 6.61, 2.98], [2.58, 6.74, 4.66], [9.27, 5.03, 6.09], [2.6, 4.34, 6.4], [0.58, 2.49, 10.2], [7.18, 0.89, 0.02], [7.64, 2.54, 6.99], [4.92, 3.37, 7.77], [7.76, 7.47, 6.57], [6.11, 3.97, 2.63], [11.06, 0.3, 7.19], [5.9, 11.21, 2.69], [7.79, 1.9, 4.08], [9.28, 1.09, 9.32], [3.91, 1.81, 1.73], [10.53, 4.98, 1.87], [4.46, 1.42, 9.99], [4.1, 6.67, 11.22], [6.77, 8.66, 4.11], [2.07, 0.0, 8.98], [1.82, 8.37, 10.27]]}}, "density": {"method": "The volume that VASP's r²SCAN+rVV10 gave after the learned potential's quench.", "known_error": "It was 4% from the measured density (root mean square) in 45 oxide glasses and dense films.", "g_per_cm3": 2.67}, "thermal_conductivity": {"method": "Calculated by the harmonic theory of Allen and Feldman, in r²SCAN+rVV10 without spin, by our plane-wave PAW DFT code. That relaxed the cell's atoms again at its volume, to 0.003 eV/Å, and found its force constants by perturbation theory, at 500 eV and Γ. They were interpolated to 4×4×4 wavevectors, with the long-ranged forces of the Born charges. A mode's diffusivity sums its couplings to the others by the heat flux, and we gave that sum's delta function a Gaussian's standard deviation of 1.5 meV, which is four spacings of the lower half of the modes. The modes have Bose–Einstein statistics, and the structure is frozen at every temperature. Anharmonicity, the long free paths of sound waves, any electrons' heat and a film's interfaces are left out.", "known_error": "It usually reads low, and it failed its check on films. For about 55 bulk oxide glasses at room temperature, it gave a median 0.8 of the measured value, and 0.65 to 1.1 for eight in ten. About a quarter of those were measured as diffusivities, which we multiplied by our own heat capacities. For 19 oxide and nitride films the median was 0.8 too, but that range was 0.5 to 1.6, and it predicted the changes between one laboratory's films no better than assuming none. In–Zn and In–Ga–Zn oxides read 0.45 to 0.75, and no oxide of Hf or Zr could be checked. Other temperatures are nearly unchecked, and the cold values can be much lower still, as Si₃N₄'s was at 100 K.", "at_300_k_w_per_m_k": 0.754, "along_x_y_and_z_at_300_k_w_per_m_k": [0.845, 0.716, 0.701], "by_temperature_w_per_m_k": {"100 K": 0.397, "150 K": 0.538, "200 K": 0.634, "250 K": 0.703, "300 K": 0.754, "400 K": 0.824, "500 K": 0.868, "600 K": 0.897}}, "dielectric_response": {"method": "Perturbation theory in r²SCAN+rVV10 by our DFT code, on a shifted 2×2×2 mesh, with the ions' part from the harmonic modes at Γ. One soft mode can dominate that part in a cell.", "known_error": "These weren't themselves checked against measurements. In 356 oxide cells both constants were a median 2% above those of a method in VASP, whose static constant erred by about 25% against measured oxides. That one was 1.6 to 1.8 times too high for five of nine films with much La or Zr, and only 0.4 to 0.6 of the four highest measured constants, those of Nb₂O₅, SrTa₂O₆, LaLuO₃ and a bismuth borate.", "electronic_dielectric_constant": 2.31, "static_dielectric_constant": 4.73, "mean_born_charges_e": {"Ga": 2.65, "O": -1.64, "Si": 3.22}}, "run_times": ["r²SCAN+rVV10 relaxation, perturbation theory with a field and Allen–Feldman sums in our DFT code (98 atoms): 452 s on 16 vCPUs (AMD EPYC)."]}